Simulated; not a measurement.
{"formula": "CaCu2Zn5", "space_group": "Immm", "property": "Bader charges", "method": {"name": "r²SCAN, with Bader's analysis of the density", "program": "our DFT code", "known_error": "In our tests on over 100 crystals, our DFT code's and VASP's mean charges of an element differed by 0.01 e in the median, and by about 0.3 e at most, in perchlorates, where our DFT code's match a calculation with all the electrons."}, "notes": ["Sites are numbered by element in the order of the structure's list, and are given only where an element's atoms differ by 0.05 e or more.", "A Bader charge is not an oxidation state: in a salt it's usually smaller, and in an alloy it also counts how the atoms share the space.", "Our own script averages the atoms' charges, and gives any maximum of the density on a bond between two like atoms of a non-metal or metalloid to those atoms.", "Electrons between the atoms, as in an electride, count as an atom's unless the density has a maximum there."], "structure": {"cell": {"a": 3.863, "b": 7.178, "c": 9.434}, "sites": [["Ca", "2a", 0, 0, 0], ["Cu", "4j", 0.5, 0, 0.247], ["Zn", "2d", 0.5, 0, 0.5], ["Zn", "8l", 0, 0.1857, 0.35]], "relaxed_in": "r²SCAN", "starting_structure": "a calculated one from the Alexandria database"}, "values": {"mean_charges_e": {"Ca": 1.4, "Cu": -0.56, "Zn": -0.06}, "charges_of_unlike_sites_e": {"Zn1": -0.01, "Zn2": -0.07}, "mean_basin_volumes_Å3": {"Ca": 14.3, "Cu": 16.7, "Zn": 16.6}}, "ground_state": {"method": "r²SCAN", "program": "our DFT code", "energy_above_hull_meV_per_atom": 81, "magnetic_order": "none"}, "run_times": {"this_property": ["Our DFT code, r²SCAN single point with Bader charges (8 atoms, 864 k-points): 47 s on 4 vCPUs (AMD EPYC)."]}}